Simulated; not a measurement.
{"what": "The least recoil energy that knocks Si off a surface, as in sputtering and in the ion step of plasma atomic layer etching", "surface": "bare β-Si₃N₄(10-10), then modified (2 N replaced by 3 O: 8 in the cell, or 6.0 per nm²)", "kick": "It's given to the Si atom, along the outward normal.", "series": "Other records change the material, its ending, the modifier, its coverage, the kicked atoms or the angle.", "method": "Born–Oppenheimer molecular dynamics in plane-wave PAW DFT, with r²SCAN in VASP, a cutoff of 400 eV and no dipole correction. It has Γ alone, Gaussian smearing of 0.08 eV, whose free energy it follows, and the PAW files H, N, O and Si.", "search": "The kicked atoms are given one common velocity, and the rest start still, at 0 K. Velocity Verlet moves them on VASP's forces, with no thermostat and a time step that keeps each move under about 0.1 Å. As bonds stretch, the electrons are solved again from spin-polarised starts, and a lower state is taken. A trial near the threshold then goes back to about where that state became the lower. The energy that it still gains is added to the outward motion of the kicked atoms and their ligands. A trial ends once the leading atom has turned back, or has come clear, with whatever it carries, by 2.5 Å more than the covalent radii's sum and at least 4 Å, or by 0.8 Å less once it's over the whole slab and pulled by under 0.2 eV/Å. One that does neither in 1.6 ps or 700 steps, or that nears the slab's next image, counts as not leaving. One that is clear counts as leaving if it has energy to spare. That is its kinetic energy along the normal, less the binding that remains and the numerical drift of the total energy, of which a hot molecule, or one with atoms that weren't kicked, is charged only its rise's share. The binding comes from the slab and the fragment calculated apart, each neutral and as it stands. Kicks are tried until one that takes it off and one that doesn't lie within 6%. That assumes that a stronger kick never does less, which can fail where the atom runs into others or can take them with it. Where that seemed likely, a weaker kick was tried too.", "limits": "This is one site and one direction, and counts only the first flight. What leaves is taken to be neutral, and the electrons stay in their lowest state that was found. Their total spin is free to change, which a real flight may be too quick for, and would then cost more. There are no vibrations, which would spread the threshold, and no spin–orbit coupling, which would lower it for a heavy open-shell atom. It isn't the ion energy at which sputtering begins, since an ion passes on only part of its energy, and that has to be turned outwards.", "check_against_measurements": "Three thresholds in r²SCAN were checked against electron-beam damage. A threshold's largest part is the energy to free an atom, which was checked by 24 elements' cohesive energies, without zero-point or spin–orbit terms. In r²SCAN those are a mean of 0.36 eV (6%) off, and the differences between elements 0.51 eV (25%), of which 94% have the right sign. The three thresholds meet the marks that were set beforehand, and those differences miss theirs, of 20%. Neither check has a surface of this sort, so it's unchecked.", "slab": "H₁₂N₃₂O₂₄Si₃₆, over 132 Å². The slab was cut from the bulk crystal, with six planes of Si. Its lowest layers are held at the bulk's places, and their cut bonds are capped with H. Its top was annealed with the learned potential PET-MAD-S 1.6, and r²SCAN+rVV10 then chose among several forms. Of the surface before its modification: This is the cleaved face, on which half of the threefold Si atoms have sunk towards a fourth N. It has states in the gap. The modified layer is the lowest, in r²SCAN+rVV10 in our DFT code, of those that learned potentials proposed after 20,338 trial structures. A plasma leaves a layer that is less ordered, and often thicker. Its lattice is r²SCAN+rVV10's, from our DFT code. Its free atoms were relaxed in r²SCAN in VASP, to a largest force of 0.03 eV/Å.", "threshold_in_r²SCAN": {"eV": 25.5, "between_eV": [24.82, 26.19], "found": "as the middle of those two kicks, to within 2.7%", "the_Si_leaves_just_above_it_as": "Si", "ratio_to_the_frozen_removal_energy": 1.23}, "the_kicked_atoms": {"about": "In r²SCAN, before the kick. Bonds are judged by distance, up to 1.25 times the covalent radii's sum, but none is counted between a compound's cations, and only one for an H on a non-metal. Bader's charges scatter by about 0.1 e between like atoms.", "kicked_mass_Da": 28.1, "depth_of_the_Si_under_the_highest_atom_Å": 2.42, "bonds_to_the_rest_Å": {"Si–O": [1.61, 1.61, 1.63, 1.64]}, "in_the_way": "Going straight, a kicked Si would pass 1.44 Å from O 95. They're 1.61 Å apart at rest, and their covalent radii sum to 1.77. So it probably has to squeeze past, and the threshold may not be a measure of its bonds alone.", "Bader_charges_e": {"the_kicked_Si": 3.24, "mean_of_the_atoms_that_hold_it": {"O": -1.63}}, "the_slab's_gap_on_these_k_points_eV": 4.75}, "frozen_removal_energy": {"about": "The energy to take the kicked atoms far away with every atom frozen, theirs and the slab's, as single points on the r²SCAN structure. The slab and the free atoms are each neutral, and each the lowest that a few starting spins led to. The other methods start from r²SCAN's electronic states, and only rVV10 has long-range dispersion. Nothing relaxes, so it's more than a desorption energy.", "eV": {"r²SCAN": 20.69, "r²SCAN+rVV10": 20.86, "PBEsol": 20.71, "RPBE": 18.86, "HSE06": 20.72}, "the_methods": "agree that it costs energy", "spread_eV": 2.01, "spread_%_of_r²SCAN's": 9.7, "moments_in_r²SCAN_μB": {"free Si": 2, "the slab that is left": 4.0}}, "trials_in_r²SCAN": [{"kick_eV": 24.82, "outcome": "the Si turned back", "after_fs": 106, "steps_calculated": 73, "highest_rise_Å": 4.33, "gained_by_changes_of_spin_state_eV": 0.11, "drift_of_the_total_energy_%_of_the_kick": 0.5}, {"kick_eV": 26.19, "outcome": "Si leaves", "after_fs": 127, "steps_calculated": 77, "highest_rise_Å": 6.17, "kinetic_energy_along_the_normal_eV": 0.55, "binding_that_remains_eV": 0.28, "spare_eV": 0.16, "gained_by_changes_of_spin_state_eV": 0.11, "drift_of_the_total_energy_%_of_the_kick": 0.4}, {"kick_eV": 29.26, "outcome": "Si leaves", "after_fs": 73, "steps_calculated": 70, "highest_rise_Å": 6.03, "kinetic_energy_along_the_normal_eV": 5.17, "binding_that_remains_eV": 0.35, "spare_eV": 4.72, "gained_by_changes_of_spin_state_eV": 0.11, "drift_of_the_total_energy_%_of_the_kick": 0.3}], "least_energy_of_a_particle_that_could_give_the_kick": {"about": "By the kinematics of one elastic head-on collision, from the r²SCAN threshold. They hold only for one direct hit from behind the atom, as by an electron that has crossed a thin foil, and aren't thresholds for a plasma's ions.", "an_ion_eV": {"He": 58.4, "Ne": 26.2, "Ar": 26.3, "Kr": 33.9, "Xe": 43.9}, "an_electron_keV": 260.0}, "tests_of_the_method": {"The frozen removal energy in r²SCAN on a shifted 2×2 mesh": {"eV": 20.69, "difference_eV": 0.0, "difference_%": 0.0}}, "structure": {"about": "In Å, with atoms counted from 0.", "cell": [[11.558, 0.0, 0.0], [-1.572, 11.451, 0.0], [0.0, 0.0, 22.2]], "symbols": ["Si", "Si", "Si", "Si", "Si", "Si", "N", "N", "N", "N", "N", "N", "N", "N", "N", "N", "N", "N", "N", "N", "N", "N", "N", "N", "Si", "Si", "Si", "Si", "Si", "Si", "Si", "Si", "Si", "Si", "Si", "Si", "H", "H", "H", "H", "H", "H", "H", "H", "H", "H", "H", "H", "N", "Si", "Si", "Si", "N", "N", "Si", "Si", "Si", "N", "N", "Si", "Si", "Si", "N", "N", "Si", "Si", "Si", "N", "N", "O", "N", "Si", "Si", "Si", "N", "N", "Si", "Si", "Si", "N", "O", "O", "O", "O", "O", "O", "O", "O", "O", "N", "O", "O", "O", "O", "O", "O", "O", "O", "O", "O", "O", "O", "O", "O"], "positions": [[8.683, 2.225, 3.477], [10.872, 0.317, 3.477], [6.495, 4.134, 3.477], [-0.071, 9.859, 3.477], [2.118, 7.951, 3.477], [4.306, 6.042, 3.477], [5.232, 0.477, 3.956], [5.848, 10.02, 3.956], [3.044, 2.386, 3.956], [8.037, 8.111, 3.956], [10.225, 6.203, 3.956], [0.855, 4.294, 3.956], [7.058, 2.571, 3.975], [9.247, 0.663, 3.975], [4.87, 4.48, 3.975], [9.863, 10.205, 3.975], [0.493, 8.297, 3.975], [2.681, 6.388, 3.975], [3.159, 9.145, 4.179], [5.348, 7.237, 4.179], [0.971, 11.054, 4.179], [7.536, 5.328, 4.179], [9.725, 3.42, 4.179], [0.355, 1.511, 4.179], [2.614, 10.729, 4.629], [4.802, 8.82, 4.629], [1.998, 1.186, 4.629], [6.991, 6.912, 4.629], [9.18, 5.004, 4.629], [-0.19, 3.095, 4.629], [6.138, 1.516, 4.997], [6.754, 11.059, 4.997], [3.95, 3.425, 4.997], [8.943, 9.15, 4.997], [-0.427, 7.242, 4.997], [1.761, 5.333, 4.997], [4.838, 0.961, 3.159], [5.454, 10.504, 3.159], [2.649, 2.87, 3.159], [7.642, 8.595, 3.159], [9.831, 6.686, 3.159], [0.461, 4.778, 3.159], [8.768, 2.326, 2.0], [10.956, 0.417, 2.0], [6.58, 4.234, 2.0], [0.014, 9.96, 2.0], [2.203, 8.051, 2.0], [4.391, 6.142, 2.0], [7.227, 0.57, 5.953], [2.957, 10.967, 7.837], [7.934, 1.304, 7.31], [0.994, 8.871, 9.293], [6.838, 2.323, 8.154], [9.435, -1.298, 5.983], [5.044, 9.013, 7.825], [9.401, -1.301, 7.74], [3.131, 6.85, 9.25], [6.718, 8.848, 8.23], [5.077, 2.503, 5.956], [-0.07, 12.867, 7.602], [5.177, 2.459, 7.679], [-1.183, 10.754, 9.403], [4.439, 3.922, 8.277], [-1.497, 8.243, 5.959], [-5.894, 18.683, 7.842], [-1.516, 8.252, 7.703], [-7.788, 16.467, 9.284], [-2.111, 9.773, 8.302], [-4.225, 18.466, 8.208], [-6.038, 18.48, 6.24], [0.686, 6.316, 5.956], [-3.711, 16.856, 7.86], [0.639, 6.298, 7.683], [-5.526, 14.691, 9.404], [0.107, 7.873, 8.212], [2.854, 4.38, 5.964], [-2.512, 13.81, 7.214], [2.813, 4.236, 7.692], [-3.427, 12.67, 9.536], [2.171, 5.752, 8.302], [-1.701, 14.835, 6.249], [-4.612, 13.589, 10.258], [-4.535, 15.802, 8.758], [0.766, 12.683, 6.235], [4.199, 5.903, 10.075], [0.334, 14.368, 8.122], [2.064, 7.841, 10.029], [-2.126, 16.757, 8.209], [-6.828, 17.541, 8.522], [8.872, 0.247, 8.338], [-2.327, 11.652, 10.228], [-3.871, 16.575, 6.267], [4.085, 7.829, 8.375], [4.413, 1.096, 8.226], [-6.742, 15.515, 10.143], [1.885, 10.009, 8.562], [4.432, 10.441, 8.304], [4.95, 8.949, 6.224], [-4.025, 13.727, 6.691], [2.798, 10.81, 6.245], [-0.165, 9.682, 10.154], [-1.586, 12.501, 7.039], [-2.56, 13.894, 8.839], [-0.065, 11.821, 8.833]], "held_atoms": [0, 1, 2, 3, 4, 5, 6, 7, 8, 9, 10, 11, 12, 13, 14, 15, 16, 17, 18, 19, 20, 21, 22, 23, 24, 25, 26, 27, 28, 29, 30, 31, 32, 33, 34, 35, 36, 37, 38, 39, 40, 41, 42, 43, 44, 45, 46, 47], "kicked_atoms": [49], "direction_of_the_kick": [0, 0, 1], "moves_of_over_0.2_Å_by_the_end_of_the_trial_at_26.19_eV": {"Si 49": [0.53, 0.28, 6.17], "Si 51": [-0.15, -0.19, 0.8], "N 52": [0.17, 0.21, -0.16], "Si 54": [-0.12, -0.24, -0.06], "Si 59": [0.09, -0.21, 0.01], "Si 60": [0.17, 0.37, -0.11], "N 62": [0.08, 0.38, -0.26], "N 74": [0.1, 0.2, 0.25], "N 79": [-0.11, -0.13, 0.11], "O 86": [-0.1, -0.38, 0.31], "O 87": [-0.02, 0.25, -0.01], "O 92": [-0.27, -0.21, -0.16], "O 93": [-0.03, 0.86, 0.24], "O 95": [-0.01, -0.4, 2.53], "O 96": [0.29, -0.38, 0.42], "O 100": [-0.31, -0.06, 0.38], "O 103": [0.11, -0.35, -0.07]}}, "run_times": ["r²SCAN relaxation in VASP (104 atoms): 189 s on 32 vCPUs (AMD EPYC).", "single point in VASP (r²SCAN), 6 runs (103 to 104 atoms): 77 to 3,105 s each on 32 vCPUs (AMD EPYC, Intel Xeon).", "single points of a free atom or molecule in VASP, in several spin states (r²SCAN) (1 atoms): 33 s on 16 vCPUs (AMD EPYC).", "a leg of a r²SCAN trajectory in VASP, 8 runs (104 atoms): 1,359 to 4,887 s each on 32 vCPUs (AMD EPYC, Intel Xeon).", "single points in VASP (r²SCAN, r²SCAN+rVV10, PBEsol, RPBE), 2 runs (103 to 104 atoms): 136 to 825 s each on 32 vCPUs (Intel Xeon).", "single points of a free atom or molecule in VASP, in several spin states (r²SCAN, r²SCAN+rVV10, PBEsol, RPBE) (1 atoms): 51 s on 16 vCPUs (AMD EPYC).", "r²SCAN single point in VASP, with Bader's charges by critic2 (104 atoms): 93 s on 32 vCPUs (AMD EPYC).", "single points in VASP (r²SCAN, HSE06), 2 runs (103 to 104 atoms): 398 to 1,164 s each on 32 vCPUs (AMD EPYC).", "single points of a free atom or molecule in VASP, in several spin states (r²SCAN, HSE06) (1 atoms): 46 s on 16 vCPUs (AMD EPYC)."]}